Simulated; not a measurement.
{"formula": "Ag2CdGeS4", "space_group": "I-42m", "property": "band gap under pressure", "method": {"name": "r²SCAN, from cells of slightly less and more volume with the shape and atoms relaxed, at 0 K", "program": "dft", "known_error": "In our tests of r²SCAN on nine mostly stiff crystals without moments, the gap's dE/d ln V was on average 1.0 eV from the measured one and its dE/dP 7 meV per GPa, though a soft crystal's error per GPa can be many times that."}, "notes": ["The remaining notes are on the crystal's structure and ground state.", "r²SCAN puts Cu's and Ag's filled d levels too high, so such a compound's gap is typically 0.6 to 1.1 eV too narrow, and can close."], "structure": {"cell": {"a": 5.607, "c": 11.712}, "sites": [["Ag", "4d", 0, 0.5, 0.25], ["Cd", "2a", 0, 0, 0], ["Ge", "2b", 0, 0, 0.5], ["S", "8i", 0.2248, 0.2248, 0.3848]], "relaxed_in": "r²SCAN", "starting_structure": "a calculated one from the Alexandria database"}, "values": {"gap_slope_with_pressure_meV_per_GPa": 34.5, "gap_slope_with_log_volume_eV": -2.13, "least_direct_gap_slope_with_log_volume_eV": -2.13, "hydrostatic_bulk_modulus_GPa": 61.6}, "ground_state": {"method": "r²SCAN", "program": "dft", "energy_above_hull_meV_per_atom": 15, "band_gap_eV": 0.96, "magnetic_order": "none"}, "notes_on_the_results": {"notes": ["With 2% less and more volume (steps of 0.02 in ln V), and the shape and atoms relaxed, the pressure changes by +1.29 and −1.17 GPa, which is a bulk modulus of 61.6 GPa. Each 1% of volume changes a by 0.34% and c by 0.33%.", "The r²SCAN gap changes by +44 meV when squeezed and by −42 meV when stretched, so dE/d ln V is −2.13 eV and dE/dP is 34.5 meV per GPa.", "The gap stays direct, so the least direct gap has nearly the same slope.", "The remaining notes are on the crystal's structure and ground state.", "The crystal lies 15 meV per atom above another structure of this formula, one from the Materials Project in space group Pna2_1."]}, "run_times": {"this_property": ["r²SCAN relaxation in a fixed cell, 5 runs (8 atoms, 200 k-points): from 11 s (1 step) to 26 s (3 steps) on 4 vCPUs (AMD EPYC), summing to 83 s.", "r²SCAN single point with band energies, 3 runs (8 atoms): from 11 s (75 k-points, bands at 40 k-points) to 13 s (147 k-points, bands at 37 k-points) on 4 vCPUs (AMD EPYC), summing to 36 s.", "Together these used 7.9 vCPU-minutes."]}}